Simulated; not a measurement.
{"formula": "Ag2S3", "space_group": "Fdd2", "property": "effective masses", "method": {"name": "r²SCAN+rVV10 without spin–orbit coupling or phonons, as the bare bands' conductivity masses, averaged over each edge's carriers at 300 K", "program": "The DFT code and BoltzTraP2 26.3.1"}, "notes": ["A carrier's mass is the harmonic mean over directions.", "The distance to the next band is the least at one k-point, among the states within 0.1 eV of the edge.", "Coordinates of k are in the reciprocal axes of the conventional cell.", "The remaining notes are on the crystal's structure and ground state.", "r²SCAN+rVV10 puts Cu's and Ag's filled d levels too high, so such a compound's gap is typically 0.6 to 1.1 eV too narrow, and can close."], "caution": "Some of these results are doubtful; see the notes after them.", "values": {"electron_mass_mₑ": 0.62, "electron_masses_by_direction_mₑ": {"along a": 0.38, "along b": 0.59, "along c": 2.0}, "electron_density_of_states_mass_mₑ": 1.1, "effective_density_of_conduction_states_at_300_K_per_cm3": 3.1e+19, "conduction_bottom_at": "near k = (0, 0, 0.15)", "distance_to_the_next_conduction_band_eV": 0.0, "hole_mass_mₑ": 0.56, "hole_masses_by_direction_mₑ": {"along a": 0.31, "along c": 0.89, "along b": 0.92}, "hole_density_of_states_mass_mₑ": 0.61, "effective_density_of_valence_states_at_300_K_per_cm3": 1.2e+19, "valence_top_at": "Γ", "distance_to_the_next_valence_band_eV": 0.51}, "structure": {"cell": {"a": 12.162, "b": 16.744, "c": 4.385}, "sites": [["Ag", "16b", 0.049, 0.2071, 0], ["S", "8a", 0, 0, 0.3305], ["S", "16b", 0.1077, 0.0624, 0.0461]], "relaxed_in": "r²SCAN+rVV10", "starting_structure": "a calculated one from the Alexandria database"}, "ground_state": {"method": "r²SCAN+rVV10", "program": "dft", "energy_above_hull_meV_per_atom": 113, "magnetic_order": "none"}, "notes_on_the_results": {"notes": ["The gap of these bands, 0.97 eV, is well under HSE06's with spin–orbit coupling, 1.71, so their edges may be other states than the real ones, or have other shapes."], "on_the_method": {"known_error": "These bands' gap is far from HSE06's, which our tests don't cover, and a light band's mass can then be off by a factor of two or more."}}, "run_times": {"this_property": ["r²SCAN+rVV10 single point with band energies, 6 runs (10 atoms, 160 k-points): from 7 s (bands at 51 k-points) to 18 s (bands at 320 k-points) on 16 vCPUs (AMD EPYC), summing to 87 s.", "r²SCAN+rVV10 single point with band energies (10 atoms, 160 k-points, bands at 1 k-point): 14 s on 4 vCPUs (AMD EPYC).", "BoltzTraP2, band interpolation and Boltzmann transport (10 atoms, 3 bands, 690 irreducible k-points): 20 s on 4 vCPUs (AMD EPYC).", "Together these used 25 vCPU-minutes."]}}